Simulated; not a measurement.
{"formula": "NiGa2GeO6", "space_group": "C2/c", "property": "effective masses", "method": {"name": "r²SCAN+U without spin–orbit coupling or phonons, as the bare bands' conductivity masses, averaged over each edge's carriers at 300 K", "program": "The DFT code and BoltzTraP2 26.3.1"}, "notes": ["A carrier's mass is the harmonic mean over directions.", "The distance to the next band is the least at one k-point, among the states within 0.1 eV of the edge.", "The moments are held in their order, which a real crystal may have lost at 300 K. Another order, even of nearly the same energy, can halve or double a heavy mass.", "These masses can depend strongly on the U, and with the same U two codes differed by a quarter in one of our tests. Real carriers in such a crystal may hop as small polarons, which are left out.", "The remaining notes are on the crystal's structure and ground state.", "In our tests on oxides of divalent Mn or Ni, the gap in r²SCAN with a U was mostly too narrow, by up to 1.8 eV.", "r²SCAN+U can choose the wrong magnetic order, or give one to a crystal that really has none."], "caution": "Some of these results are doubtful; see the notes after them.", "values": {"electron_mass_mₑ": 0.3, "electron_masses_by_direction_mₑ": {"along [10−1]": 0.28, "at 27° from the normal to the ab plane": 0.3, "along b": 0.32}, "electron_density_of_states_mass_mₑ": 0.29, "effective_density_of_conduction_states_at_300_K_per_cm3": 4e+18, "distance_to_the_next_conduction_band_of_its_spin_eV": 1.79, "hole_mass_mₑ": 6.7, "hole_masses_by_direction_mₑ": {"along b": 3.7, "at 15° from [10−1]": 7.7, "at 17° from [101]": 22}, "hole_density_of_states_mass_mₑ": 8.8, "effective_density_of_valence_states_at_300_K_per_cm3": 6.5e+20, "distance_to_the_next_valence_band_of_its_spin_eV": 0.0}, "structure": {"cell": {"a": 9.361, "b": 8.756, "c": 5.116, "beta": 98.01}, "sites": [["Ni", "4e", 0, 0.0858, 0.25], ["Ga", "8f", 0.1879, 0.4022, 0.2951], ["Ge", "4e", 0, 0.7361, 0.25], ["O", "8f", 0.106, 0.252, 0.082], ["O", "8f", 0.1136, 0.1006, 0.6285], ["O", "8f", 0.1284, 0.4129, 0.6298]], "relaxed_in": "r²SCAN+U (U = 2.4 eV on Ni)", "starting_structure": "a calculated one from the Alexandria database"}, "ground_state": {"method": "r²SCAN+U", "program": "dft", "energy_above_hull_meV_per_atom": 30, "magnetic_order": "antiferromagnetic"}, "notes_on_the_results": {"notes": ["The magnetic cell is twice as large as the crystal's primitive cell. That folds the bands, so the next band can be the same one, brought from another wavevector."], "on_the_method": {"known_error": "We have no test on magnets or on bands as narrow as its holes', whose masses depend strongly on the functional and the U, and whose real carriers often hop as small polarons."}}, "run_times": {"this_property": ["r²SCAN+U single point with band energies, 7 runs (40 atoms, 96 k-points, spin-polarised): from 31 s (bands at 1 k-point) to 4.0 min (bands at 320 k-points) on 16 vCPUs (AMD EPYC), summing to 14 min.", "BoltzTraP2, band interpolation and Boltzmann transport (40 atoms, 12 bands, 482 irreducible k-points): 28 s on 4 vCPUs (AMD EPYC).", "Together these used 3.8 vCPU-hours."]}}